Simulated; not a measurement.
{"formula": "BaMnO2Cl", "space_group": "Cmcm", "property": "orbital make-up of the electronic states", "method": {"name": "r²SCAN+U (U = 1.7 eV on Mn), with Löwdin's projections of the states", "program": "our DFT code", "known_error": "In our tests on eleven compounds of Cr to Ni, VASP's U, which acts on other orbitals than our DFT code's, gave the d states 1 to 9 points more of the valence edge, in one made the lowest empty state another band's, and moved the d states' centre up by up to 0.4 eV and the anion's p down by up to 0.6 in the five where those were compared, while another choice of orbitals often changes a share by 10 to 60% of itself."}, "notes": ["Our DFT code projects the states on free atoms' orbitals, made orthogonal by Löwdin's method, and our own script averages over energy, so counts and shares are approximate.", "A shell's centre is the mean energy of the middle 80% of its filled states, over all its element's atoms, and its marks are the means around their 10% and 90% points. Its count includes its share of the bonds, so a formally empty shell has one too.", "What a shell has below the lowest energy that is counted, as in the 2s bands of N, O and F, is left out, so its count can be short.", "Energies are from the valence-band top, and states are counted down to −12 eV, or −17 for Ba 5p. A shell may have gaps between its marks, so its centre is a mean and needn't be a level. Weight in a distant band can pull a mark far out, and the centre too.", "The U lowers the filled states of the shell that it acts on and raises the empty ones, so these figures depend on its size.", "The shares of the highest filled and the lowest empty state are means over any states that are degenerate with them. Those within 0.3 eV can differ, since a flatter band nearby can outweigh that state.", "The rest of the states lies in shells that aren't named, such as most elements' outer s, or in no orbital, as between the atoms. Most metals' empty p shells aren't projected on, so their neighbours' counts and shares take in part of that weight.", "The empty d shell of Ba is projected on for the shares, and not for the counts.", "The d shell of Ba is wide enough to take in part of the neighbours' states, so its weight in the filled states can be too high.", "These states are calculated without spin–orbit coupling, which would split Ba 5p.", "The remaining notes are on the crystal's structure and ground state.", "In our tests on oxides, the gap in r²SCAN with a U missed measured ones by 0.5 eV on average, and was about as often too wide as too narrow.", "r²SCAN+U can choose the wrong magnetic order, or give one to a crystal that really has none."], "caution": "The crystal's structure or ground state is in some doubt; see the notes after the results.", "values": {"filled_shells": {"Ba 5p": {"electrons_per_atom": 5.9, "centre_eV": -10.62, "lower_mark_eV": -10.8, "upper_mark_eV": -10.0}, "Mn 3d": {"electrons_per_atom": 5.0, "centre_eV": -2.74, "lower_mark_eV": -4.5, "upper_mark_eV": -0.4}, "O 2p": {"electrons_per_atom": 5.2, "centre_eV": -1.96, "lower_mark_eV": -4.1, "upper_mark_eV": -0.3}, "Cl 3p": {"electrons_per_atom": 5.8, "centre_eV": -1.89, "lower_mark_eV": -2.7, "upper_mark_eV": -1.1}}, "shares_within_0.3_eV_of_the_valence_band_top_percent": {"O 2p": 65, "Mn 3d": 28, "Cl 3p": 3, "Ba 5d": 2, "the rest": 2}, "shares_within_0.3_eV_of_the_conduction_band_bottom_percent": {"Mn 3d": 51, "O 2p": 34, "Ba 5d": 7, "the rest": 8}, "shares_of_the_highest_filled_state_percent": {"O 2p": 71, "Mn 3d": 23, "Ba 5d": 2, "Cl 3p": 1, "the rest": 2}, "shares_of_the_lowest_empty_state_percent": {"Mn 3d": 51, "O 2p": 32, "Ba 5d": 7, "the rest": 9}}, "structure": {"cell": {"a": 5.96, "b": 12.606, "c": 5.507}, "sites": [["Ba", "4c", 0, 0.1261, 0.25], ["Mn", "4c", 0, 0.4963, 0.25], ["O", "8e", 0.2836, 0, 0], ["Cl", "4c", 0, 0.735, 0.25]], "relaxed_in": "r²SCAN+U (U = 1.7 eV on Mn)", "starting_structure": "a calculated one from the Alexandria database"}, "ground_state": {"method": "r²SCAN+U", "program": "our DFT code", "energy_above_hull_meV_per_atom": 0, "magnetic_order": "antiferromagnetic"}, "notes_on_the_results": {"notes": ["The highest energy at which Ba 5p holds most of the states is −10.38 eV, and the next band begins 5.30 eV above that.", "The remaining notes are on the crystal's structure and ground state.", "The electrons with a U may settle in several states, and this is the lowest that a search found in this cell."]}, "run_times": {"this_property": ["Our DFT code, r²SCAN+U single point with density of states, 2 runs (10 atoms, 5×5×5 k-mesh, 1,210-point k-mesh for the density of states, spin-polarised): 49 s to 1.9 min each on 16 vCPUs.", "Of these, the runs added for the analysis of the shells (methods run: r²SCAN+U) used 13 vCPU-minutes.", "Of these, the runs added for the analysis of the band edges (methods run: r²SCAN+U) used 30 vCPU-minutes.", "A calculation may also rest on runs that weren't added for it."]}}